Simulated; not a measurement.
{"formula": "Ba3CrZr2O9", "space_group": "C2/m", "property": "refractive index and optical absorption", "method": {"name": "r²SCAN+U by independent particles, moved to HSE06's gap, without excitons, local fields, phonons or spin–orbit coupling", "program": "dft", "known_error": "We have no test on magnets, and in our tests on 54 other crystals with direct gaps over 1.2 eV, it missed the refractive index measured below the gap by 3% on average."}, "notes": ["The onsets share the error of HSE06's gap. In our tests on 44 magnetic insulators of 3d metals, HSE06 missed the measured gap, mostly an edge of absorption, by 0.7 eV on average, and was usually too wide.", "The remaining notes are on the crystal's structure and ground state.", "r²SCAN+U can choose the wrong magnetic order, or give one to a crystal that really has none.", "With a U, an order of the d orbitals can distort a crystal far more than it really does."], "caution": "Some of these results are doubtful; see the notes after them.", "values": {"refractive_index_at_long_wavelengths": 2.14, "electronic_permittivity": 4.6, "refractive_index_at_589_nm": 2.23, "refractive_index_at_589_nm_by_polarisation": {"at 35° from a": 2.13, "at 36° from c": 2.26, "along b": 2.28}, "birefringence_at_long_wavelengths": 0.091, "birefringence_at_589_nm": 0.144, "abbe_number": null, "onset_of_direct_absorption_at_1_per_μm_eV": 2.77, "onset_above_band_gap_eV": 0.64, "onset_of_direct_absorption_at_10_per_μm_eV": 3.61, "direct_absorption_at_589_nm_per_μm": 0, "efficiency_of_an_ideal_solar_cell_0.5_μm_thick_by_direct_absorption_percent": 6.0}, "structure": {"cell": {"a": 10.088, "b": 5.779, "c": 7.115, "beta": 90.6}, "sites": [["Ba", "2a", 0, 0, 0], ["Ba", "4i", 0.3329, 0, 0.6635], ["Cr", "2c", 0, 0, 0.5], ["Zr", "4i", 0.3328, 0, 0.1752], ["O", "2b", 0, 0.5, 0], ["O", "4e", 0.25, 0.25, 0], ["O", "4i", 0.1642, 0, 0.3407], ["O", "8j", 0.0775, 0.2366, 0.6567]], "relaxed_in": "r²SCAN+U (U = 1 eV on Cr)", "starting_structure": "a calculated one from the Alexandria database"}, "ground_state": {"method": "r²SCAN+U", "program": "dft", "energy_above_hull_meV_per_atom": 34, "magnetic_order": "antiferromagnetic"}, "notes_on_the_results": {"notes": ["Every transition is moved up by 1.52 eV, which makes the least direct gap 2.18 eV, as in HSE06. The band gap in HSE06 is 2.13 eV, and without phonons nothing is absorbed between the two.", "The transition across r²SCAN+U's least direct gap is forbidden or nearly so: its Kane energy 2|p|²/m is under 0.01 eV. No transition at that point up to 3.0 eV higher has a mean Kane energy of 1 eV.", "Direct absorption that is under 1 per μm, but can still matter in a thick piece, begins at the least direct gap of 2.18 eV.", "Some polarisation reaches 1 per μm at 2.73 eV, and at 4.97 eV all of them do, a spread of 2.24 eV. The first polarisation lies along b and the last at 36° from a, 90° apart.", "Up to 9 eV, the mean ε₂, smoothed, has peaks of 1.4 at 3.7 eV, 1.8 at 5.2 eV, 4.1 at 6.3 eV and 6.6 at 7.9 eV.", "The mean index rises by 0.0858 from 656 to 486 nm, for an Abbe number of 14.3, which doesn't count, since the crystal absorbs at or near those wavelengths.", "Sunlight (AM1.5G) offers 12.0 mA/cm² above the band gap of 2.13 eV, of which a film 500 nm thick on a mirror, with no reflection at its front, absorbs 3.6 by direct transitions. With only the radiative loss of a perfect absorber with that gap, a film's efficiency would be 6.0%. That is as uncertain as the absorption near the edge.", "The shift exceeds the gap that it corrects, so the strength of the absorption near the edge is uncertain. Where that absorption is strong, the index is uncertain too, even at long wavelengths. In a magnet one shift for all transitions is crude, and those within an ion's own shell, which colour many such crystals, are missing.", "The remaining notes are on the crystal's structure and ground state.", "The crystal's relaxation began in space group P-3m1 with 15 atoms in the primitive cell, and didn't keep that symmetry.", "In our tests on oxides of tetravalent or pentavalent Cr, so narrow a gap in r²SCAN with a U was typically a quarter of HSE06's. So it may be several times too narrow, though the only one that we could set against measurement was too wide."]}, "run_times": {"this_property": ["HSE06 single point with band energies (30 atoms, 24 k-points, bands at 4 k-points, spin-polarised): 3.5 min on 16 vCPUs (AMD EPYC).", "r²SCAN+U single point with independent-particle optics, 2 runs (30 atoms, 120 k-points, spin-polarised): 62 s (1 k-point for the optics, 99 empty bands) and 61 min (149 empty bands) on 16 vCPUs (AMD EPYC).", "Together these used 17 vCPU-hours."]}}